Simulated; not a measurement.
{"formula": "BaV12S16", "space_group": "Cm", "property": "relaxed structure and formation energy", "method": {"name": "r²SCAN", "program": "dft", "known_error": "On compounds other than oxides and halides in our tests, it missed measured formation enthalpies by 0.06 eV per atom and volumes by 1.6% on average. Its competing phases and elements may have used any of our builds. Put on one zero, their energies agreed within 0.13 meV per atom in nine of ten, but about one magnetic run in fifty ended in another state."}, "notes": ["A learned potential took the relaxation's first steps, and DFT finished it. No distortion of lower symmetry was looked for, except any that an order of spins or orbitals brings, so the crystal may be unstable against one.", "The hull is built from a list of measured and predicted phases of these elements, in the same method. Most of those were relaxed by a learned potential and then loosely by DFT, which in a few left the potential's cell as it was.", "In our tests the cohesive energies of 22 transition metals missed by 0.4 eV per atom on average, and a compound carries its elements' errors in proportion.", "A label such as V1 counts that element's sites, in the structure's order.", "The formation energy is relative to bcc Ba, bcc V and orthorhombic S₈.", "Our list of phases has no other structure of this formula, so none was compared.", "r²SCAN can choose the wrong magnetic order, or give one to a crystal that really has none."], "caution": "Some of these results are doubtful; see the notes after them.", "structure": {"cell": {"a": 18.574, "b": 6.929, "c": 9.349, "beta": 119.55}, "sites": [["Ba", "2a", 0.0006, 0, 0.0023], ["V", "2a", 0.0643, 0, 0.4818], ["V", "2a", 0.1804, 0, 0.8755], ["V", "2a", 0.2579, 0, 0.6469], ["V", "2a", 0.5635, 0, 0.4784], ["V", "2a", 0.6766, 0, 0.8737], ["V", "2a", 0.7554, 0, 0.6407], ["V", "4b", 0.2457, 0.2534, 0.3611], ["V", "4b", 0.3182, 0.2468, 0.1246], ["V", "4b", 0.4359, 0.2494, 0.5146], ["S", "2a", 0.0244, 0, 0.6901], ["S", "2a", 0.1568, 0, 0.359], ["S", "2a", 0.3233, 0, 0.9529], ["S", "2a", 0.3338, 0, 0.3331], ["S", "2a", 0.524, 0, 0.6884], ["S", "2a", 0.6547, 0, 0.3542], ["S", "2a", 0.82, 0, 0.9514], ["S", "2a", 0.8342, 0, 0.3314], ["S", "4b", 0.1658, 0.2496, 0.6671], ["S", "4b", 0.1738, 0.2492, 0.0478], ["S", "4b", 0.3482, 0.251, 0.6509], ["S", "4b", 0.4754, 0.2505, 0.302]], "relaxed_in": "r²SCAN", "before_relaxation": {"source": "a calculated one from the Materials Project", "space_group": "Cm", "cell": {"a": 18.441, "b": 6.482, "c": 9.226, "beta": 119.88}, "sites": [["Ba", "2a", 0, 0, 0], ["V", "2a", 0.0572, 0, 0.4855], ["V", "2a", 0.1887, 0, 0.8863], ["V", "2a", 0.257, 0, 0.63], ["V", "2a", 0.5572, 0, 0.4886], ["V", "2a", 0.6843, 0, 0.8832], ["V", "2a", 0.7554, 0, 0.6221], ["V", "4b", 0.2457, 0.2576, 0.3778], ["V", "4b", 0.3109, 0.2426, 0.1124], ["V", "4b", 0.4436, 0.2468, 0.5078], ["S", "2a", 0.0273, 0, 0.6991], ["S", "2a", 0.1511, 0, 0.356], ["S", "2a", 0.3272, 0, 0.946], ["S", "2a", 0.3325, 0, 0.3331], ["S", "2a", 0.5267, 0, 0.7051], ["S", "2a", 0.6462, 0, 0.3449], ["S", "2a", 0.822, 0, 0.9448], ["S", "2a", 0.8341, 0, 0.3319], ["S", "4b", 0.1666, 0.2507, 0.6658], ["S", "4b", 0.1716, 0.2506, 0.0523], ["S", "4b", 0.3547, 0.2493, 0.6556], ["S", "4b", 0.4734, 0.2474, 0.2897]]}}, "values": {"formation_energy_eV_per_atom": -1.376, "energy_above_hull_meV_per_atom": 7, "cohesive_energy_eV_per_atom": 5.01, "band_gap_eV": 0.36, "density_g_per_cm3": 4.0, "volume_Å3_per_atom": 18.05, "magnetic_order": "ferrimagnetic", "kind_of_order_is_decided_in_this_method": true, "net_moment_μB_per_formula_unit": 0.0, "dimensions_of_bonding": 3, "is_polar": true, "nearest_neighbours_Å": {"V–S": 2.38, "Ba–S": 3.15}, "neighbours": {"Ba": "9 S at 3.15 to 3.55 Å", "V1, V3, V6, V7 and V8": "6 S at 2.38 to 2.55 Å and 4 V at 3.00 to 3.22 Å [VS₆ octahedron, angles 80 to 102°]", "V2, V4 and V9": "6 S at 2.38 to 2.54 Å and 3 V at 3.00 to 3.11 Å [VS₆ octahedron, angles 80 to 102°]", "V5": "6 S at 2.39 to 2.53 Å and 2 V at 3.07 Å [VS₆ octahedron, angles 80 to 101°]", "S1, S2, S7, S10 and S12": "4 V at 2.39 to 2.55 Å and 1 Ba at 3.15 to 3.51 Å", "S3, S5 and S6": "4 V at 2.38 to 2.50 Å", "S4, S8 and S9": "6 V at 2.48 to 2.53 Å", "S11": "4 V at 2.40 to 2.51 Å and 1 Ba at 3.55 Å"}, "lowest_mixture_of_other_formulas": [{"formula": "V5S6", "space_group": "P-31c", "share_of_atoms": 0.569, "formation_energy_eV_per_atom": -1.308, "structure_is_by_analogy": true}, {"formula": "V3S4", "space_group": "C2/m", "share_of_atoms": 0.362, "formation_energy_eV_per_atom": -1.304, "structure_is_from": "the Materials Project"}, {"formula": "BaS", "space_group": "Fm-3m", "share_of_atoms": 0.069, "formation_energy_eV_per_atom": -2.428, "structure_is_from": "the Materials Project"}], "energy_above_that_mixture_meV_per_atom": 7}, "notes_on_the_results": {"notes": ["Through its 9 S, Ba shares faces with 3 V, edges with 6 V, and corners with 15 V. Through its 6 S, each V shares faces with 0 to 1 Ba and 2 V, edges with 0 to 1 Ba and 4 V, and corners with 0 to 3 Ba and 8 V (V–S–V 127 to 140°).", "Its opposed V moments are equal, as in an antiferromagnet, and it counts as ferrimagnetic only because no symmetry relates their sites.", "In its magnetic order, a distortion strains the crystal by up to 0.5% and shifts atoms by up to 0.03 Å, which is averaged out in the structure that is given. Before that averaging, half of V9 has 6 S at 2.37 to 2.51 Å and half has 6 S at 2.36 to 2.52 Å; V1 has 6 S at 2.38 to 2.52 Å; V4 has 6 S at 2.37 to 2.55 Å.", "Whether the band gap is direct is left open, since the calculated cell is nearly 2 copies of a smaller one, whose bands it folds together.", "Without a U, the gap in r²SCAN of a compound with moments on an open d shell can be several times too narrow."]}, "run_times": {"relaxation_and_ground_state": ["The learned potential PET-OMat, first guess at the structure, which DFT may not use (29 atoms): 11 s on 4 vCPUs (AMD EPYC).", "r²SCAN single point (29 atoms, 24 k-points, spin-polarised): 4.8 min on 16 vCPUs (Intel Xeon).", "r²SCAN relaxation, 5 runs (spin-polarised): from 61 s (58 atoms, 25 k-points, 6 steps) to 5.1 min (29 atoms, 80 k-points, 8 steps) on 16 vCPUs, summing to 12 min.", "r²SCAN single point, 59 runs: from 28 s (29 atoms, 96 k-points, spin-polarised, light settings) to 3.6 min (58 atoms, 48 k-points, spin-polarised, light settings) on 16 vCPUs, summing to 93 min.", "r²SCAN single point with band energies, 2 runs (29 atoms, 80 k-points, spin-polarised): 3.4 min (bands at 46 k-points) and 4.9 min (bands at 157 k-points) on 16 vCPUs (Intel Xeon).", "Together these used 32 vCPU-hours."]}}